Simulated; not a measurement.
{"material": "β-Al₁.₅In₀.₂₅Ga₀.₂₅O₃/β-Al₀.₇₅In₀.₂₅GaO₃ on β-Ga₂O₃(010)", "family": "junctions of β-Ga₂O₃'s alloys", "design": {"substrate": "beta-Ga2O3", "face": "010", "first": "beta-Al1.5In0.25Ga0.25O3", "second": "beta-Al0.75In0.25GaO3"}, "junction": "β-Al₁.₅In₀.₂₅Ga₀.₂₅O₃/β-Al₀.₇₅In₀.₂₅GaO₃ on β-Ga₂O₃(010)", "structure": "β-gallia", "substrate": "β-Ga₂O₃", "face": "(010)", "method": {"program": "dft", "version": "0.2.0 for most permittivities and relaxations of superlattices", "settings": "PAW at 520 eV. Each layer is relaxed in r²SCAN as a strained bulk crystal. Its band edges are those of a dielectric-dependent hybrid, which is PBE0 with its share of exact exchange set once to the inverse of the layer's electronic permittivity in r²SCAN. r²SCAN adds the shifts from a finer k-mesh and from spin–orbit coupling. The potentials at the atoms of an r²SCAN superlattice line up the two layers, whose middles are held while the interfaces relax, and the barriers are the mean of its two interfaces'."}, "check_against_measurements": {"summary": "The barrier for electrons was compared with 10 measured junctions of β-(Al,Ga)₂O₃ on β-Ga₂O₃ (Bhuiyan et al., 2020, 2021 and 2023; Wakabayashi et al., 2018), each a valence offset from photoemission plus measured gaps, with up to 52% Al, which was rounded to eighths. Its mean error was 0.07 eV in a value and 0.12 eV in a change between two junctions, but nine of the ten come from one laboratory and are uncertain by 0.15 to 0.2 eV, and four are on (100), which isn't offered here since its calculated value depends by up to 0.2 eV on where the alloy's cell is cut. The barrier for holes, on which the type of alignment rests, failed its check, and the face's effect, alloys with In or more Al, other substrates and the gaps are unchecked.", "properties": {"barrier for electrons": {"bar": "met", "least_change_taken_as_resolved": "0.2 eV"}}, "failed": {"barrier for holes": "an error in a change of 0.133 eV, against a bar of 0.06 and 0.125 for predicting no change"}}, "warnings": "An alloy is one small ordered cell, the interfaces are undoped, and the atoms don't vibrate. Whether a layer could be grown, or would relax its strain, separate or take another structure, is untested.", "definitions": "The barrier for electrons is the second layer's conduction edge less the first's, and that for holes is the first's valence edge less the second's. Of the four methods, the last is the result, and the only one that the check against measurements speaks of. The substrate only sets the lattice in the plane. Strain is positive under tension, against a lattice that in an alloy is interpolated linearly between calculated ones.", "barriers_from_the_first_layer_into_the_second_eV": {"r²SCAN": {"electrons": -0.423, "holes": 0.035}, "HSE06": {"electrons": -0.375, "holes": 0.011}, "dielectric-dependent hybrid": {"electrons": -0.465, "holes": -0.17}, "that hybrid with spin–orbit coupling": {"electrons": -0.465, "holes": -0.17}}, "calculated_alignment": "straddling (type I)", "layers": [{"material": "β-Al₁.₅In₀.₂₅Ga₀.₂₅O₃", "is_an_ordered_model_of_an_alloy": true, "strains_along_the_cell_vectors_in_the_plane_percent": [1.57, 1.26], "principal_strains_in_the_plane_percent": [1.03, 1.67], "strain_along_the_growth_percent": -0.57, "mean_bonds_A": {"In–O": 2.14, "Al–O": 1.959, "Al–O in tetrahedra": 1.788, "Ga–O in tetrahedra": 1.832}, "electronic_permittivity_r2scan": 3.22, "share_of_exact_exchange": 0.311, "orbitals_of_the_edges_r2scan": {"valence": {"O 2p": 0.979, "Al 3p": 0.013}, "conduction": {"O 2s": 0.271, "O 2p": 0.119, "In 5s": 0.227, "Al 3s": 0.195, "Al 3p": 0.02, "Ga 4s": 0.154, "Ga 4p": 0.01}}, "gap_eV": {"r²SCAN": 3.729, "HSE06": 4.81, "dielectric-dependent hybrid": 6.175, "that hybrid with spin–orbit coupling": 6.176}, "structure_before_relaxing_A": {"symbols": ["O", "O", "O", "O", "O", "O", "O", "O", "O", "O", "O", "O", "In", "Al", "Al", "Al", "Al", "Al", "Ga", "Al"], "cell": [[5.809, 0.0, 0.0], [-2.925066, 11.899769, 0.0], [0.0, 0.0, 2.964996]], "positions": [[0.156354, 1.963462, 0.0], [2.764431, 2.05866, 0.0], [0.04208, 5.902285, 0.0], [2.841854, 5.997484, 0.0], [0.119503, 9.841109, 0.0], [2.72758, 9.936307, 0.0], [4.304387, 0.047599, 1.482498], [1.582036, 3.891225, 1.482498], [4.190113, 3.986423, 1.482498], [-1.306179, 7.913346, 1.482498], [1.301898, 8.008545, 1.482498], [-1.420453, 11.85217, 1.482498], [2.990452, 4.045922, 0.0], [-0.106518, 7.853848, 0.0], [1.356015, 1.903963, 1.482498], [1.527919, 9.995806, 1.482498], [4.354899, 1.070979, 0.0], [-1.470965, 10.82879, 0.0], [-0.008432, 4.878905, 1.482498], [2.892366, 7.020864, 1.482498]]}, "structure_after_relaxing_A": {"symbols": ["O", "O", "O", "O", "O", "O", "O", "O", "O", "O", "O", "O", "In", "Al", "Al", "Al", "Al", "Al", "Ga", "Al"], "cell": [[5.809, 0.0, 0.0], [-2.925066, 11.899769, 0.0], [0.0, 0.0, 2.971924]], "positions": [[0.13476, 1.704797, -0.0], [2.718305, 1.854453, 0.0], [0.120768, 6.057026, 0.0], [2.886098, 6.268058, 0.0], [0.092887, 9.857814, -0.0], [2.696955, 10.00738, 0.0], [4.272882, 0.004858, 1.485962], [1.425205, 3.748641, 1.485962], [4.359818, 3.965542, 1.485962], [-1.239926, 7.943781, 1.485962], [1.340936, 8.121024, 1.485962], [-1.448639, 11.724674, 1.485962], [2.936573, 4.087418, 0.0], [-0.048732, 7.940685, -0.0], [1.30665, 1.702441, 1.485962], [1.496488, 10.046925, 1.485962], [4.316348, 0.968575, 0.0], [-1.495926, 10.773087, 0.0], [0.032327, 4.988438, 1.485962], [2.935563, 7.232073, 1.485962]]}}, {"material": "β-Al₀.₇₅In₀.₂₅GaO₃", "is_an_ordered_model_of_an_alloy": true, "strains_along_the_cell_vectors_in_the_plane_percent": [0.33, -0.11], "principal_strains_in_the_plane_percent": [-0.4, 0.45], "strain_along_the_growth_percent": -0.47, "mean_bonds_A": {"In–O": 2.131, "Al–O": 1.947, "Ga–O in tetrahedra": 1.845}, "electronic_permittivity_r2scan": 3.49, "share_of_exact_exchange": 0.286, "orbitals_of_the_edges_r2scan": {"valence": {"O 2p": 0.982, "Ga 3d": 0.01}, "conduction": {"O 2s": 0.293, "O 2p": 0.073, "In 5s": 0.152, "Al 3s": 0.122, "Ga 4s": 0.344, "Ga 4p": 0.009}}, "gap_eV": {"r²SCAN": 3.34, "HSE06": 4.446, "dielectric-dependent hybrid": 5.54, "that hybrid with spin–orbit coupling": 5.541}, "structure_before_relaxing_A": {"symbols": ["O", "O", "O", "O", "O", "O", "O", "O", "O", "O", "O", "O", "In", "Al", "Al", "Al", "Ga", "Ga", "Ga", "Ga"], "cell": [[5.809, 0.0, 0.0], [-2.925066, 11.899769, 0.0], [0.0, 0.0, 3.036584]], "positions": [[0.156354, 1.963462, 0.0], [2.764431, 2.05866, 0.0], [0.04208, 5.902285, 0.0], [2.841854, 5.997484, 0.0], [0.119503, 9.841109, 0.0], [2.72758, 9.936307, 0.0], [4.304387, 0.047599, 1.518292], [1.582036, 3.891225, 1.518292], [4.190113, 3.986423, 1.518292], [-1.306179, 7.913346, 1.518292], [1.301898, 8.008545, 1.518292], [-1.420453, 11.85217, 1.518292], [2.990452, 4.045922, 0.0], [-0.106518, 7.853848, 0.0], [1.356015, 1.903963, 1.518292], [1.527919, 9.995806, 1.518292], [4.354899, 1.070979, 0.0], [-1.470965, 10.82879, 0.0], [-0.008432, 4.878905, 1.518292], [2.892366, 7.020864, 1.518292]]}, "structure_after_relaxing_A": {"symbols": ["O", "O", "O", "O", "O", "O", "O", "O", "O", "O", "O", "O", "In", "Al", "Al", "Al", "Ga", "Ga", "Ga", "Ga"], "cell": [[5.809, 0.0, 0.0], [-2.925066, 11.899769, 0.0], [0.0, 0.0, 3.022739]], "positions": [[0.15985, 1.788533, 0.0], [2.67447, 1.894332, 0.0], [0.103557, 6.046515, 0.0], [2.884004, 6.193272, 0.0], [0.131325, 9.831869, 0.0], [2.664184, 9.924604, 0.0], [4.281966, -0.064807, 1.511369], [1.447358, 3.770588, 1.511369], [4.373419, 3.959601, 1.511369], [-1.195848, 7.972576, 1.511369], [1.287106, 8.108012, 1.511369], [-1.465964, 11.813845, 1.511369], [2.966669, 4.07, 0.0], [-0.04586, 7.923644, 0.0], [1.293832, 1.773036, 1.511369], [1.485024, 10.006735, 1.511369], [4.314647, 0.98351, 0.0], [-1.50261, 10.774258, 0.0], [0.042886, 4.99252, 1.511369], [2.939327, 7.235049, 1.511369]]}}], "superlattice": {"thicknesses_A": {"β-Al₀.₇₅In₀.₂₅GaO₃": 10.6, "β-Al₁.₅In₀.₂₅Ga₀.₂₅O₃": 10.4}, "atoms_held": [2, 5, 9, 12, 16, 19, 22, 25, 29, 32, 36, 39, 44, 47, 50, 53, 58, 61, 64, 67, 71, 74, 78, 81, 85, 88, 93, 96, 100, 103, 107, 110, 113, 116, 121, 124, 127, 130, 135, 138], "structure_before_relaxing_A": {"symbols": ["O", "O", "O", "O", "O", "O", "O", "O", "O", "O", "O", "O", "O", "O", "O", "O", "O", "O", "O", "O", "O", "O", "O", "O", "O", "O", "O", "O", "O", "O", "O", "O", "O", "O", "O", "O", "O", "O", "O", "O", "O", "O", "In", "In", "In", "In", "Al", "Al", "Al", "Al", "Al", "Al", "Al", "Al", "Al", "Al", "Ga", "Ga", "Ga", "Ga", "Ga", "Ga", "Ga", "Ga", "Ga", "Ga", "Ga", "Ga", "Ga", "Ga", "O", "O", "O", "O", "O", "O", "O", "O", "O", "O", "O", "O", "O", "O", "O", "O", "O", "O", "O", "O", "O", "O", "O", "O", "O", "O", "O", "O", "O", "O", "O", "O", "O", "O", "O", "O", "O", "O", "O", "O", "O", "O", "In", "In", "In", "Al", "Al", "Al", "Al", "Al", "Al", "Al", "Al", "Al", "Al", "Al", "Al", "Al", "Al", "Al", "Al", "Al", "Al", "Ga", "Ga", "Ga", "Ga", "Al", "Al", "Al"], "cell": [[5.809, 0.0, 0.0], [-2.925066, 11.899769, 0.0], [0.0, 0.0, 20.98132]], "positions": [[0.15985, 1.788533, 0.0], [0.15985, 1.788533, 3.022739], [0.15985, 1.788533, 6.045478], [0.15985, 1.788533, 9.068217], [2.67447, 1.894332, 3.022739], [2.67447, 1.894332, 6.045478], [2.67447, 1.894332, 9.068217], [0.103557, 6.046515, 0.0], [0.103557, 6.046515, 3.022739], [0.103557, 6.046515, 6.045478], [0.103557, 6.046515, 9.068217], [2.884004, 6.193272, 3.022739], [2.884004, 6.193272, 6.045478], [2.884004, 6.193272, 9.068217], [0.131325, 9.831869, 0.0], [0.131325, 9.831869, 3.022739], [0.131325, 9.831869, 6.045478], [0.131325, 9.831869, 9.068217], [2.664184, 9.924604, 3.022739], [2.664184, 9.924604, 6.045478], [2.664184, 9.924604, 9.068217], [1.3569, 11.834962, 1.511369], [1.3569, 11.834962, 4.534108], [1.3569, 11.834962, 7.556847], [1.447358, 3.770588, 1.511369], [1.447358, 3.770588, 4.534108], [1.447358, 3.770588, 7.556847], [1.447358, 3.770588, 10.579586], [4.373419, 3.959601, 1.511369], [4.373419, 3.959601, 4.534108], [4.373419, 3.959601, 7.556847], [-1.195848, 7.972576, 1.511369], [-1.195848, 7.972576, 4.534108], [-1.195848, 7.972576, 7.556847], [-1.195848, 7.972576, 10.579586], [1.287106, 8.108012, 1.511369], [1.287106, 8.108012, 4.534108], [1.287106, 8.108012, 7.556847], [-1.465964, 11.813845, 1.511369], [-1.465964, 11.813845, 4.534108], [-1.465964, 11.813845, 7.556847], [-1.465964, 11.813845, 10.579586], [2.966669, 4.07, 0.0], [2.966669, 4.07, 3.022739], [2.966669, 4.07, 6.045478], [2.966669, 4.07, 9.068217], [-0.04586, 7.923644, 3.022739], [-0.04586, 7.923644, 6.045478], [-0.04586, 7.923644, 9.068217], [1.293832, 1.773036, 1.511369], [1.293832, 1.773036, 4.534108], [1.293832, 1.773036, 7.556847], [1.485024, 10.006735, 1.511369], [1.485024, 10.006735, 4.534108], [1.485024, 10.006735, 7.556847], [1.485024, 10.006735, 10.579586], [4.314647, 0.98351, 0.0], [4.314647, 0.98351, 3.022739], [4.314647, 0.98351, 6.045478], [4.314647, 0.98351, 9.068217], [-1.50261, 10.774258, 3.022739], [-1.50261, 10.774258, 6.045478], [-1.50261, 10.774258, 9.068217], [0.042886, 4.99252, 1.511369], [0.042886, 4.99252, 4.534108], [0.042886, 4.99252, 7.556847], [2.939327, 7.235049, 1.511369], [2.939327, 7.235049, 4.534108], [2.939327, 7.235049, 7.556847], [2.939327, 7.235049, 10.579586], [0.13476, 1.704797, 12.065548], [0.13476, 1.704797, 15.037472], [0.13476, 1.704797, 18.009396], [2.718305, 1.854453, 12.065548], [2.718305, 1.854453, 15.037472], [2.718305, 1.854453, 18.009396], [2.718305, 1.854453, 0.0], [0.120768, 6.057026, 12.065548], [0.120768, 6.057026, 15.037472], [0.120768, 6.057026, 18.009396], [2.886098, 6.268058, 12.065548], [2.886098, 6.268058, 15.037472], [2.886098, 6.268058, 18.009396], [2.886098, 6.268058, 0.0], [0.092887, 9.857814, 12.065548], [0.092887, 9.857814, 15.037472], [0.092887, 9.857814, 18.009396], [2.696955, 10.00738, 12.065548], [2.696955, 10.00738, 15.037472], [2.696955, 10.00738, 18.009396], [2.696955, 10.00738, 0.0], [4.272882, 0.004858, 10.579586], [4.272882, 0.004858, 13.55151], [4.272882, 0.004858, 16.523434], [4.272882, 0.004858, 19.495358], [1.425205, 3.748641, 13.55151], [1.425205, 3.748641, 16.523434], [1.425205, 3.748641, 19.495358], [4.359818, 3.965542, 10.579586], [4.359818, 3.965542, 13.55151], [4.359818, 3.965542, 16.523434], [4.359818, 3.965542, 19.495358], [-1.239926, 7.943781, 13.55151], [-1.239926, 7.943781, 16.523434], [-1.239926, 7.943781, 19.495358], [1.340936, 8.121024, 10.579586], [1.340936, 8.121024, 13.55151], [1.340936, 8.121024, 16.523434], [1.340936, 8.121024, 19.495358], [-1.448639, 11.724674, 13.55151], [-1.448639, 11.724674, 16.523434], [-1.448639, 11.724674, 19.495358], [2.936573, 4.087418, 12.065548], [2.936573, 4.087418, 15.037472], [2.936573, 4.087418, 18.009396], [-0.048732, 7.940685, 12.065548], [-0.048732, 7.940685, 15.037472], [-0.048732, 7.940685, 18.009396], [-0.048732, 7.940685, 0.0], [1.30665, 1.702441, 10.579586], [1.30665, 1.702441, 13.55151], [1.30665, 1.702441, 16.523434], [1.30665, 1.702441, 19.495358], [1.496488, 10.046925, 13.55151], [1.496488, 10.046925, 16.523434], [1.496488, 10.046925, 19.495358], [4.316348, 0.968575, 12.065548], [4.316348, 0.968575, 15.037472], [4.316348, 0.968575, 18.009396], [-1.495926, 10.773087, 12.065548], [-1.495926, 10.773087, 15.037472], [-1.495926, 10.773087, 18.009396], [-1.495926, 10.773087, 0.0], [0.032327, 4.988438, 10.579586], [0.032327, 4.988438, 13.55151], [0.032327, 4.988438, 16.523434], [0.032327, 4.988438, 19.495358], [2.935563, 7.232073, 13.55151], [2.935563, 7.232073, 16.523434], [2.935563, 7.232073, 19.495358]]}, "structure_after_relaxing_A": {"symbols": ["O", "O", "O", "O", "O", "O", "O", "O", "O", "O", "O", "O", "O", "O", "O", "O", "O", "O", "O", "O", "O", "O", "O", "O", "O", "O", "O", "O", "O", "O", "O", "O", "O", "O", "O", "O", "O", "O", "O", "O", "O", "O", "In", "In", "In", "In", "Al", "Al", "Al", "Al", "Al", "Al", "Al", "Al", "Al", "Al", "Ga", "Ga", "Ga", "Ga", "Ga", "Ga", "Ga", "Ga", "Ga", "Ga", "Ga", "Ga", "Ga", "Ga", "O", "O", "O", "O", "O", "O", "O", "O", "O", "O", "O", "O", "O", "O", "O", "O", "O", "O", "O", "O", "O", "O", "O", "O", "O", "O", "O", "O", "O", "O", "O", "O", "O", "O", "O", "O", "O", "O", "O", "O", "O", "O", "In", "In", "In", "Al", "Al", "Al", "Al", "Al", "Al", "Al", "Al", "Al", "Al", "Al", "Al", "Al", "Al", "Al", "Al", "Al", "Al", "Ga", "Ga", "Ga", "Ga", "Al", "Al", "Al"], "cell": [[5.809, 0.0, 0.0], [-2.925066, 11.899769, 0.0], [0.0, 0.0, 20.98132]], "positions": [[0.166702, 1.770349, 0.009159], [0.167067, 1.774759, 3.018057], [0.15985, 1.788533, 6.045478], [0.167208, 1.765419, 9.070753], [2.672439, 1.888367, 3.019669], [2.67447, 1.894332, 6.045478], [2.671563, 1.881182, 9.065357], [0.109558, 6.056854, 0.029363], [0.103995, 6.053713, 3.032247], [0.103557, 6.046515, 6.045478], [0.107714, 6.051462, 9.051342], [2.880233, 6.196561, 3.012478], [2.884004, 6.193272, 6.045478], [2.88095, 6.186858, 9.075555], [0.08752, 9.859148, 0.0049], [0.132971, 9.836051, 3.028495], [0.131325, 9.831869, 6.045478], [0.136266, 9.842485, 9.062014], [2.664878, 9.934527, 3.026656], [2.664184, 9.924604, 6.045478], [2.658895, 9.947924, 9.063764], [1.348258, 11.841989, 1.514812], [1.3569, 11.834962, 4.534108], [1.355283, 11.838947, 7.557822], [1.439483, 3.77335, 1.523304], [1.447358, 3.770588, 4.534108], [1.442917, 3.765368, 7.552492], [1.439506, 3.756782, 10.569424], [4.36466, 3.968205, 1.515844], [4.373419, 3.959601, 4.534108], [4.374016, 3.953293, 7.554067], [-1.199756, 7.975968, 1.52027], [-1.195848, 7.972576, 4.534108], [-1.197887, 7.975023, 7.554385], [-1.199797, 7.977102, 10.559257], [1.290508, 8.124522, 1.50496], [1.287106, 8.108012, 4.534108], [1.289315, 8.109781, 7.55764], [-1.462088, 11.774417, 1.462562], [-1.465964, 11.813845, 4.534108], [-1.463014, 11.81077, 7.557724], [-1.456681, 11.768959, 10.61979], [2.94381, 4.089326, 0.020907], [2.961462, 4.069886, 3.028192], [2.966669, 4.07, 6.045478], [2.95863, 4.058677, 9.056905], [-0.048234, 7.931791, 3.025162], [-0.04586, 7.923644, 6.045478], [-0.042692, 7.932031, 9.060676], [1.304358, 1.746354, 1.510147], [1.293832, 1.773036, 4.534108], [1.294533, 1.764759, 7.555699], [1.494663, 10.018558, 1.512158], [1.485024, 10.006735, 4.534108], [1.485073, 10.011438, 7.553509], [1.491476, 10.032607, 10.574593], [4.314043, 0.985561, 0.001579], [4.315859, 0.983096, 3.025428], [4.314647, 0.98351, 6.045478], [4.315091, 0.975706, 9.076648], [-1.500028, 10.781088, 3.012434], [-1.50261, 10.774258, 6.045478], [-1.499988, 10.777138, 9.07386], [0.036846, 4.995699, 1.529524], [0.042886, 4.99252, 4.534108], [0.040586, 4.98992, 7.549425], [2.936356, 7.23329, 1.494267], [2.939327, 7.235049, 4.534108], [2.939386, 7.231953, 7.562176], [2.937013, 7.230477, 10.588408], [0.127658, 1.726208, 12.067577], [0.13476, 1.704797, 15.037472], [0.134204, 1.712307, 18.00864], [2.72301, 1.859076, 12.061444], [2.718305, 1.854453, 15.037472], [2.718303, 1.858057, 18.015529], [2.670408, 1.891812, 0.015581], [0.112005, 6.054934, 12.047927], [0.120768, 6.057026, 15.037472], [0.116085, 6.054625, 18.017714], [2.88581, 6.222268, 12.129992], [2.886098, 6.268058, 15.037472], [2.886368, 6.270487, 18.001227], [2.883785, 6.233298, -0.055158], [0.091227, 9.858974, 12.070602], [0.092887, 9.857814, 15.037472], [0.089851, 9.851262, 18.008573], [2.702315, 9.986324, 12.059682], [2.696955, 10.00738, 15.037472], [2.70348, 9.991508, 18.009802], [2.698846, 9.991976, 0.018286], [4.278329, -0.029453, 10.620344], [4.276354, 0.003535, 13.553765], [4.272882, 0.004858, 16.523434], [4.27269, -0.028243, 19.446552], [1.430464, 3.746248, 13.548229], [1.425205, 3.748641, 16.523434], [1.43138, 3.762148, 19.496013], [4.371551, 3.962355, 10.5602], [4.369628, 3.957042, 13.55793], [4.359818, 3.965542, 16.523434], [4.362637, 3.960244, 19.504878], [-1.238919, 7.947749, 13.549538], [-1.239926, 7.943781, 16.523434], [-1.239246, 7.943991, 19.502159], [1.292621, 8.126089, 10.574694], [1.340168, 8.120998, 13.549524], [1.340936, 8.121024, 16.523434], [1.339439, 8.1181, 19.503329], [-1.453753, 11.728619, 13.553511], [-1.448639, 11.724674, 16.523434], [-1.458784, 11.733078, 19.500697], [2.956538, 4.070194, 12.057974], [2.936573, 4.087418, 15.037472], [2.940651, 4.094545, 18.015993], [-0.045351, 7.93981, 12.069256], [-0.048732, 7.940685, 15.037472], [-0.052445, 7.938129, 18.009024], [-0.050972, 7.940967, 0.006057], [1.29911, 1.735938, 10.582416], [1.302591, 1.71083, 13.553611], [1.30665, 1.702441, 16.523434], [1.308137, 1.720333, 19.489851], [1.495761, 10.046379, 13.548538], [1.496488, 10.046925, 16.523434], [1.498252, 10.032356, 19.500327], [4.318273, 0.973559, 12.074577], [4.316348, 0.968575, 15.037472], [4.316874, 0.977225, 17.998502], [-1.497573, 10.770495, 12.07194], [-1.495926, 10.773087, 15.037472], [-1.495429, 10.774183, 18.013954], [-1.49923, 10.776869, 0.005612], [0.042998, 4.99012, 10.55078], [0.038118, 4.988689, 13.54205], [0.032327, 4.988438, 16.523434], [0.031971, 4.99148, 19.515022], [2.936982, 7.23792, 13.567766], [2.935563, 7.232073, 16.523434], [2.936612, 7.237348, 19.479314]]}}, "run_times": ["r²SCAN relaxation of a strained layer in the DFT code (20 atoms): 49 s on 16 vCPUs (Intel Xeon).", "r²SCAN bands and permittivity of a strained layer in the DFT code (20 atoms): 80 s on 16 vCPUs (AMD EPYC).", "r²SCAN, HSE06, dielectric-dependent hybrid and spin–orbit levels of a strained layer in the DFT code (20 atoms): 96 s on 16 vCPUs (Intel Xeon).", "r²SCAN relaxation of a strained layer in the DFT code (20 atoms): 59 s on 16 vCPUs (AMD EPYC).", "r²SCAN bands and permittivity of a strained layer in the DFT code (20 atoms): 622 s on 16 vCPUs (Intel Xeon).", "r²SCAN, HSE06, dielectric-dependent hybrid and spin–orbit levels of a strained layer in the DFT code (20 atoms): 78 s on 16 vCPUs (AMD EPYC).", "r²SCAN relaxation of the superlattice (140 atoms): 78 s on 16 vCPUs (AMD EPYC)."]}